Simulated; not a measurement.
{"what": "Modifying a surface, as before an etch: added S, on bare Au(100)", "coverage": "1 S atom in the cell, which is 0.7 per nm², or 1/16 for each (1×1) cell of the unreconstructed face", "series": "The coverage changes, through 1, 4, 8, 12, 16 and 24 in the cell.", "method": "Plane-wave PAW DFT in our DFT code, with a smooth cutoff centred on 570 eV, a Γ-centred 3×3 mesh, a dipole correction, and Gaussian smearing of 0.2 eV, extrapolated to zero. Slabs and gases were relaxed in r²SCAN+rVV10. RPBE and rev-vdW-DF2 are single points on the r²SCAN+rVV10 structures and lattice, and of those only rev-vdW-DF2 has dispersion. The cell keeps the untreated lattice, so a modified layer can be strained. Energies have no zero-point, thermal or spin–orbit terms, and none is a barrier. Each slab's energy had a search for lower electronic states, spin-polarised ones included. Each gas is the lowest of a few shapes, in each functional's own lowest spin, which needn't be the measured ground state.", "starting_surface": "Au₈₀, over 134.5 Å². The slab was cut from the bulk crystal, with 5 atomic layers. The lowest 2 are held at the bulk's places. It lacks any reconstruction that needs a larger cell or another number of atoms, which the real clean face can have.", "search": "Basin hopping with short anneals, on the learned potentials PET-MAD-XS and PET-MAD-S (1.6), which have no spin, tried 6,148 structures, with the added atoms on the surface, in its bonds and beneath it. The lowest structures with other added elements were also tried here, first on a learned potential. The surface's own atoms could move, but none was added or lost. A structure didn't count if a molecule had come off, if two like added atoms had bonded, if one lay among the held atoms, or if it stood over 6 Å above the starting top. DFT calculated 7 of them and relaxed 3, with PET-MAD-S choosing the optimiser's steps. DFT ranked them without spin, apart from the few that had a search for lower states. The lowest in this cell needn't be the real surface's form, nor one that it can reach.", "known_errors": "This kind's check against measurements passed for structures, and missed for energies and levels. In r²SCAN+rVV10, 25 bond lengths of adatoms on metals, Si and Ge were off by a mean 1.3% (0.03 Å), and the commonest site was right in all 30 layers, though for I on Ni(100) the lowest structure was a rebuilt one, and not the measured overlayer. It overbound H, O, Cl and I on metals by a mean 12% of the bond to the free atom (0.41 eV in 14 cases, against a mark of 8%), and by 28% in the four with a halogen. On those 14, rev-vdW-DF2 erred by 12% and RPBE by 5%. They take the lowest calculated coverage, which can be below the measured one. In r²SCAN+rVV10, eight changes of a work function, ionisation energy or electron affinity were off by a mean 38% (0.51 eV, against a mark of 25%), and 11 of 12 measured signs were right. The largest error was 87% (2.6 eV), for O on diamond, where the search found a rebuilt layer that the real surface needn't have. Against nine measured enthalpies of reactions among main-group gases, the bare electronic energies were off by a mean 2% (0.16 eV) in r²SCAN+rVV10, 8% in RPBE, 5% in rev-vdW-DF2 and 2% in HSE06. Against four of tungsten's fluorides, which also lack spin–orbit coupling, r²SCAN+rVV10 overbound by a mean 7% (0.9 eV). Removal energies haven't been checked against measurements, and aren't etch rates. They can jump by several eV between coverages, with how well the hole heals. Of about 1,600 whose remaining atoms another calculation also reached, a fifth were over 10% lower with the rest in its lowest known form. RPBE's removal energies can be far below the others'. In one test each on Si, TiN and HfO₂, relaxing the slabs in RPBE at its own volume raised them by 1, 5 and 19% (up to 0.65 eV), which closed under a fifth of that difference. A second search, twice as hard and from another seed, ended over 0.05 eV a cell above or below the first in 3 of 78 plain overlayers, and in 33 of 76 rebuilt layers. Those 33 differed by a median 3% of the mean reaction energy (0.04 eV), and four by over 10%. On the same structures and one k-point, VASP differed from our DFT code by a mean 0.7% in both 173 reaction energies (0.01 eV) and 100 removal energies (0.03 eV).", "lowest_structure_in_r²SCAN+rVV10": "The added atoms lie on the surface, and break none of its back bonds.", "reaction_energies_eV (negative is downhill)": [{"reaction": "1/2 S₂(g) → S(surface)", "mean_from_the_starting_surface": {"r²SCAN+rVV10": -1.49, "RPBE": -0.76, "rev-vdW-DF2": -1.31}, "methods_on_its_sign": "they agree"}, {"reaction": "S(g) → S(surface)", "mean_from_the_starting_surface": {"r²SCAN+rVV10": -3.92, "RPBE": -3.1, "rev-vdW-DF2": -3.77}, "methods_on_its_sign": "they agree"}, {"reaction": "H₂S(g) → S(surface) + H₂(g)", "mean_from_the_starting_surface": {"r²SCAN+rVV10": -0.67, "RPBE": 0.01, "rev-vdW-DF2": -0.54}, "methods_on_its_sign": "too near zero to tell"}], "taking_off_an_atom": {"about": "The energy to take one atom of the surface into the gas, alone or with ligands from within 5 Å. PET-MAD-S ranked up to 12 unlike atoms that have enough within that reach, mostly with only their own and the nearest others, and DFT relaxed what the easiest of those left behind. That had no further search, so each value is an upper bound on its reaction's energy in this cell. A lone atom was taken from a modified site. Bonds and moves are net changes, since a like atom can drop into the hole. Only these products were tried.", "from_this_surface": [{"leaves_as": "Au(g)", "its_unpaired_electrons_in_r²SCAN+rVV10": 1, "energy_eV": {"r²SCAN+rVV10": 4.09, "RPBE": 2.52, "rev-vdW-DF2": 3.61}, "methods_on_the_sign": "they agree", "bonds_cut": {"Au–Au": 8, "Au–S": 1}, "atoms_tried": 1, "largest_move_of_the_rest_Å": 0.42}], "from_the_starting_surface": [{"leaves_as": "Au(g)", "its_unpaired_electrons_in_r²SCAN+rVV10": 1, "energy_eV": {"r²SCAN+rVV10": 4.23, "RPBE": 2.85, "rev-vdW-DF2": 3.81}, "methods_on_the_sign": "they agree", "bonds_cut": {"Au–Au": 8}, "atoms_tried": 1, "largest_move_of_the_rest_Å": 0.12}]}, "the_modified_layer": {"about": "All in r²SCAN+rVV10, as means over each group. For the surface's own atoms, two numbers are the values before and after the modification. Bonds are judged by distance. A back bond joins two of the starting surface's atoms, other than H and terminal groups, and counts as broken once it's 25% longer or another atom has gone into it. ICOHP (more negative for a stronger covalent bond, and not a bond energy) and the bond order ICOBI come from our DFT code's own, still provisional projection, and compare only between bonds of the same elements. Bader's charges are left out where their basins are in doubt. Löwdin's depend on the projection, and show only trends.", "added_atoms": [{"atoms": "1 S, bonded to 4 Au", "height_over_those_Å": 1.28, "Bader_charge_e": -0.37, "Löwdin_charge_e": -0.58, "S–Au": {"length_Å": 2.506, "ICOHP_eV": -1.74, "ICOBI": 0.29}}], "lowest_and_highest_added_atom_over_the_starting_top_Å": [1.35, 1.35], "mean_distance_to_the_nearest_like_added_atom_Å": {"S": 11.6}, "the_surface's_atoms": [{"atoms": "4 Au, bonded to 1 S of the added atoms", "rise_Å": 0.07, "Bader_charge_e": [-0.05, 0.06], "change_of_Löwdin_charge_e": 0.17, "back_bonds_an_atom": {"before": 8.0, "kept": 8.0}, "kept_back_bonds": {"to": "Au", "length_Å": [2.891, 2.939], "ICOHP_eV": [-0.71, -0.62], "ICOBI": [0.116, 0.098]}}], "broken_back_bonds_in_the_cell": 0}, "levels_eV": {"work_function_before_and_after": {"r²SCAN+rVV10": [5.12, 5.2], "RPBE": [4.85, 4.93], "rev-vdW-DF2": [5.31, 5.36]}, "its_change": {"r²SCAN+rVV10": 0.08, "RPBE": 0.08, "rev-vdW-DF2": 0.05}}, "other_structures": {"others_that_r²SCAN+rVV10_relaxed_to_within_0.01_to_0.2_eV_a_cell": 0, "some_with_other_sites_or_bonds (which needn't be the next lowest)": [{"r²SCAN+rVV10_energy_above_this_one_eV_a_cell": 0.27, "added_atoms": "1 S bonded to 4 Au. Broken bonds of the surface's own: 12. New ones: 4."}]}, "structure": {"about": "Relaxed in r²SCAN+rVV10, in Cartesian Å, and without its 48 deepest atoms.", "cell": [[11.597, 0.0, 0.0], [0.0, 11.597, 0.0], [0.0, 0.0, 28.0]], "added": ["S 8.70 8.70 11.53"], "others": ["Au 7.18 7.18 10.25", "Au 7.18 10.22 10.25", "Au 10.22 7.18 10.25", "Au 10.22 10.22 10.25", "Au 4.34 1.45 10.18", "Au 4.34 4.34 10.18", "Au 1.45 1.45 10.18", "Au 1.45 4.34 10.18", "Au 4.31 10.15 10.17", "Au 7.24 1.49 10.17", "Au 1.49 7.24 10.17", "Au 4.31 7.24 10.17", "Au 7.24 4.31 10.17", "Au 10.15 4.31 10.17", "Au 1.49 10.15 10.17", "Au 10.15 1.48 10.17", "Au 5.82 5.82 8.19", "Au 11.57 11.57 8.19", "Au 11.57 5.82 8.19", "Au 5.82 11.57 8.19", "Au 8.70 5.82 8.16", "Au 5.82 8.70 8.16", "Au 11.57 8.70 8.16", "Au 8.70 11.57 8.16", "Au 2.90 2.90 8.14", "Au 8.70 2.90 8.13", "Au 2.90 8.70 8.13", "Au 0.02 2.90 8.13", "Au 2.90 5.78 8.13", "Au 2.90 0.02 8.13", "Au 5.78 2.90 8.13", "Au 8.70 8.70 8.08"]}, "run_times": ["r²SCAN+rVV10 relaxation of the starting surface in our DFT code, with other functionals' single points (80 atoms): 1,830 s on 16 vCPUs (AMD EPYC).", "r²SCAN+rVV10 relaxations of a gas in our DFT code, with other functionals' single points, 5 runs (1 to 3 atoms): 29 to 671 s each on 8 vCPUs (AMD EPYC).", "relaxations with the treatment undone, on the learned potential PET-MAD-S (1.6): 18 s on 32 vCPUs (AMD EPYC).", "r²SCAN+rVV10 relaxations of the surfaces that products leave behind, in our DFT code, with other functionals' single points, 2 runs (79 to 80 atoms): 999 to 1,019 s each on 32 vCPUs (AMD EPYC).", "basin hopping on the learned potentials PET-MAD-XS and PET-MAD-S (1.6), 2 runs (81 atoms): 648 to 714 s each on 16 vCPUs (AMD EPYC, Intel Xeon).", "r²SCAN+rVV10 relaxations of a coverage's candidates in our DFT code, with other functionals' single points (81 atoms): 2,317 s on 32 vCPUs (AMD EPYC).", "relaxations with a learned potential, and not DFT (81 atoms): 1 s on one shared H100."]}